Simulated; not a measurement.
{"formula": "YPdAs", "space_group": "Pnma", "property": "Seebeck coefficient against doping and temperature", "of": {"carriers": "electrons"}, "method": {"name": "Boltzmann equation at a constant relaxation time, on HSE06's bands with spin–orbit coupling, as our own script fitted them to its levels and r²SCAN's", "program": "The DFT code and BoltzTraP2 26.3.1", "known_error": "In our tests on five undoped semimetals at 300 K, it had the wrong sign in two, and missed the measured coefficients by 8 to 79 μV/K, while it gave another, Fe₂VAl, a false gap of about 1 eV. In later tests with the DFT code on ScAs and WSi₂, whose bands overlap by over 1 eV, it had the right signs, and missed their small coefficients by up to 7 μV/K. In our tests on 16 doped crystals with gaps under 1 eV in r²SCAN, it missed 66 measured coefficients by 20 μV/K in the median, and nine in ten by under 70."}, "notes": ["BoltzTraP2 interpolated the bands from 462 k-points that symmetry leaves distinct, and misses further points near the edges by about 4 meV.", "Each mass is that of one parabolic band with as many electrons and the same conductivity or Seebeck coefficient. Those are of the electrons alone, and count the undoped crystal's own among them.", "The values without an axis are for grains of all orientations side by side.", "While one sign of carrier conducts, the coefficient depends on how the relaxation time changes with energy, and not on its length. The second set of values has scattering in proportion to the density of states, which in doped crystals missed measurements by more, nearly always falling short, and sometimes had the wrong sign.", "Doping only moves the Fermi level in the static crystal's bands, which is crude at 10²¹ per cm³. Phonon drag and polarons are left out, and whether the crystal can be so doped or so heated isn't calculated."], "caution": "Some of these results are doubtful; see the notes after them.", "structure": {"cell": {"a": 7.071, "b": 4.122, "c": 7.917}, "sites": [["Y", "4c", 0.0307, 0.25, 0.1923], ["Pd", "4c", 0.1445, 0.25, 0.5627], ["As", "4c", 0.2488, 0.25, 0.8802]], "relaxed_in": "r²SCAN", "starting_structure": "a calculated one from the Alexandria database"}, "values": {"net_doping_per_cm3": [1e+18, 1e+19, 1e+20, 1e+21], "seebeck_coefficient_microvolt_per_K": {"300 K": [-16, -108, -82, -39], "600 K": [-8, -34, -134, -74], "900 K": [-13, -23, -106, -102]}, "seebeck_coefficient_with_scattering_by_density_of_states_microvolt_per_K": {"300 K": [6, -47, 2, -13], "600 K": [58, 48, -1, -6], "900 K": [72, 71, 50, 4]}, "seebeck_coefficient_by_axis_microvolt_per_K": {"a": {"300 K": [-25, -125, -101, -44], "600 K": [-51, -80, -168, -84], "900 K": [-59, -72, -155, -116]}, "b": {"300 K": [4, -95, -75, -33], "600 K": [14, -9, -116, -64], "900 K": [11, 2, -75, -88]}, "c": {"300 K": [-69, -132, -86, -46], "600 K": [-53, -80, -157, -84], "900 K": [-54, -66, -148, -116]}}, "conductivity_over_relaxation_time_1e18_per_ohm_m_s": {"300 K": [2.5, 3.2, 13, 58], "600 K": [6.7, 6.7, 11, 54], "900 K": [11, 11, 13, 49]}, "conductivity_over_relaxation_time_by_axis_1e18_per_ohm_m_s": {"a": {"300 K": [0.7, 0.9, 4.6, 27], "600 K": [2.0, 2.1, 4.2, 26], "900 K": [3.6, 3.6, 4.8, 23]}, "b": {"300 K": [5.0, 6.1, 24, 88], "600 K": [13, 13, 20, 81], "900 K": [21, 21, 23, 73]}, "c": {"300 K": [1.7, 2.5, 11, 59], "600 K": [4.7, 4.9, 9.7, 55], "900 K": [8.1, 8.2, 11, 50]}}, "undoped_seebeck_coefficient_microvolt_per_K": {"300 K": 0, "600 K": -6, "900 K": -12}, "undoped_seebeck_coefficient_with_scattering_by_density_of_states_microvolt_per_K": {"300 K": 15, "600 K": 59, "900 K": 72}, "undoped_seebeck_coefficient_by_axis_microvolt_per_K": {"a": {"300 K": -10, "600 K": -48, "900 K": -57}, "b": {"300 K": 19, "600 K": 16, "900 K": 12}, "c": {"300 K": -54, "600 K": -50, "900 K": -52}}, "undoped_conductivity_over_relaxation_time_1e18_per_ohm_m_s": {"300 K": 2.5, "600 K": 6.7, "900 K": 11}, "undoped_conductivity_over_relaxation_time_by_axis_1e18_per_ohm_m_s": {"a": {"300 K": 0.71, "600 K": 2.0, "900 K": 3.6}, "b": {"300 K": 5.0, "600 K": 13, "900 K": 21}, "c": {"300 K": 1.7, "600 K": 4.7, "900 K": 8.1}}, "undoped_carriers_of_each_sign_per_cm3": {"300 K": 5.2e+18, "600 K": 2.3e+19, "900 K": 5.2e+19}, "fermi_level_above_the_conduction_band_bottom_eV": {"300 K": [-0.01, 0.01, 0.11, 0.29], "600 K": [-0.03, -0.01, 0.07, 0.27], "900 K": [-0.06, -0.05, 0.02, 0.25]}, "conductivity_mass_in_electron_masses": {"300 K": [0.12, 0.13, 0.22, 0.49], "600 K": [0.23, 0.23, 0.28, 0.52], "900 K": [0.34, 0.34, 0.37, 0.58]}, "seebeck_mass_in_electron_masses": {"300 K": [0.48, 0.48, 0.62, 1.3], "600 K": [0.69, 0.7, 0.82, 1.3], "900 K": [0.93, 0.94, 0.99, 1.3]}, "highest_power_factor_over_relaxation_time_1e10_W_per_m_K2_s": {"300 K": 12, "600 K": 34, "900 K": 53}, "doping_at_that_power_factor_per_cm3": {"300 K": 5e+20, "600 K": 5e+20, "900 K": 7e+20}, "seebeck_coefficient_at_that_power_factor_microvolt_per_K": {"300 K": -60, "600 K": -103, "900 K": -117}, "with_a_coefficient_of_at_least_100_microvolt_per_K": {"highest_power_factor_over_relaxation_time_1e10_W_per_m_K2_s": {"300 K": 8.5}, "doping_at_that_power_factor_per_cm3": {"300 K": 5e+19}, "seebeck_coefficient_at_that_power_factor_microvolt_per_K": {"300 K": -101}}, "gap_of_these_bands_eV": 0.02}, "ground_state": {"method": "r²SCAN", "program": "dft", "energy_above_hull_meV_per_atom": 0, "magnetic_order": "none"}, "notes_on_the_results": {"notes": ["The bands are r²SCAN's, corrected by a fit to HSE06's own levels at 51 k-points. Near the edges the fit misses a point that is left out of it by about 9 meV, on average.", "The bands have a gap of 0.02 eV, against next to no gap or overlap in r²SCAN with spin–orbit coupling. A narrow gap or an overlap can change much with the method, and these results with it. HSE06 was made self-consistent on a thin k-mesh, which can widen a narrow gap by about 0.05 eV.", "Within 0.3 eV of their bottom, the conduction bands have minima at a point near k = (0.17, 0, 0.17) (4 valleys), at the zone-boundary point k = (0.5, 0, 0.5) (one valley, 0.17 eV higher) and at the zone-boundary point k = (0, 0.5, 0.5) (one valley, shared by 2 bands, 0.17 eV higher). Here k is in the reciprocal axes of the conventional cell. Valleys with a barrier of under 15 meV between them count as one.", "If the real crystal has a gap, even HSE06 may leave it too narrow or closed, since the structure was relaxed without one, which can move the bonds that set it.", "The undoped crystal's own electrons and holes change the coefficient by 10 μV/K or more up to 10¹⁹ per cm³ at 300 K, up to 10²⁰ at 600 K and up to 10²⁰ at 900 K, and the second set's often at heavier doping and lower temperature too. Those values hang on the gap, and on giving electrons and holes the same relaxation time.", "The undoped values hang on the gap, and the coefficient above all on the assumption that electrons and holes have the same relaxation time. At 600 and 900 K the two sets disagree even in its sign, so the bands alone don't settle it.", "The highest power factor is sought among the dopings of 10¹⁷ to 10²¹ per cm³ that give the coefficient the carriers' own sign, and leave the Fermi level within 0.5 eV of the gap. At 300 K its coefficient is under 100 μV/K in size, so the carriers' own conduction of heat would leave a poor thermoelectric.", "The remaining notes are on the crystal's structure and ground state.", "The ground state's bands, in r²SCAN, touch or overlap only slightly, and that functional can close a real gap."]}, "run_times": {"this_property": ["r²SCAN+SOC single point with band energies, 11 runs (12 atoms, 224 k-points): from 26 s (bands at 9 k-points) to 60 s (bands at 86 k-points) on 16 vCPUs (AMD EPYC), summing to 8.3 min.", "Gaussian-process model of a hybrid's correction to the bands, 4 runs: 1 to 2 s each on 4 vCPUs (AMD EPYC), summing to 6 s.", "HSE06+SOC single point with band energies, 4 runs (12 atoms, 16 k-points, light settings): from 1.9 min (bands at 9 k-points) to 2.7 min (bands at 12 k-points) on 16 vCPUs (AMD EPYC), summing to 9.5 min.", "BoltzTraP2, band interpolation and Boltzmann transport (12 atoms, 8 bands, 462 irreducible k-points): 14 s on 4 vCPUs (AMD EPYC).", "BoltzTraP2, band interpolation and search for valleys (12 atoms, 8 bands, 462 irreducible k-points): 11 s on 4 vCPUs (AMD EPYC).", "Together these used 4.8 vCPU-hours."]}}